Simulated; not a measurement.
{"formula": "BaAu2SnSe4", "space_group": "Ama2", "property": "electric field gradients and quadrupole couplings", "method": {"name": "r²SCAN+rVV10", "program": "dft", "known_error": "These runs use's own PAW data, which differ from the ground state's."}, "notes": ["The gradients are for atoms at rest. Vzz is the tensor's principal value of largest size. A coupling is the size of eQVzz/h, for the isotope's tabulated quadrupole moment Q (Stone, IAEA, INDC(NDS)-0833, 2021). A site's number counts its element's sites in the structure's order.", "Spin–orbit coupling is left out, which can move the gradients at and beside Au and Sn. In our tests it moved some heavy elements' by next to nothing, and Bi's in Bi₂Se₃ by over half."], "caution": "Some of these results are doubtful; see the notes after them.", "values": {"sites": {"Ba": {"Vzz_1e21_V_per_m2": 6.05, "asymmetry": 0.79, "isotope": "137Ba", "quadrupole_coupling_size_MHz": 34.5, "highest_NQR_line_MHz": 19.0}, "Au": {"Vzz_1e21_V_per_m2": -29.9, "asymmetry": 0.66, "Vzz_axis": "towards a neighbouring Se", "isotope": "197Au", "quadrupole_coupling_size_MHz": 396, "highest_NQR_line_MHz": 212}, "Sn": {"Vzz_1e21_V_per_m2": -8.96, "asymmetry": 0.81}, "Se1": {"Vzz_1e21_V_per_m2": -10.9, "asymmetry": 1.0}, "Se2": {"Vzz_1e21_V_per_m2": 36.3, "asymmetry": 0.12}, "Se3": {"Vzz_1e21_V_per_m2": -30.4, "asymmetry": 0.52}}}, "structure": {"cell": {"a": 12.187, "b": 11.06, "c": 6.731}, "sites": [["Ba", "4a", 0, 0, 0], ["Au", "8c", 0.1359, 0.1815, 0.5183], ["Sn", "4b", 0.25, 0.3684, 0.9546], ["Se", "4b", 0.25, 0.0722, 0.259], ["Se", "4b", 0.25, 0.4222, 0.3136], ["Se", "8c", 0.0696, 0.275, 0.8288]], "relaxed_in": "r²SCAN+rVV10", "starting_structure": "a calculated one from the Open Quantum Materials Database"}, "ground_state": {"method": "r²SCAN+rVV10", "program": "dft", "energy_above_hull_meV_per_atom": 96, "magnetic_order": "none"}, "notes_on_the_results": {"notes": ["By Löwdin's projections in the DFT code, Au's d orbitals hold 9.74 electrons, and dxy + dx²−y² − (dxz + dyz)/2 − dz² is +0.13, with z along the axis of Vzz. These counts move charge from anions to cations, so they compare only between sites with like neighbours, and to about 0.03 electron. A positive imbalance makes Vzz more positive, but uneven p orbitals, which aren't counted, often outweigh it.", "The gradient at Au is less sure than the known error says. Those of linear gold(I) were 11 to 38% too small, and those of square-planar gold(III) up to 1.9 mm/s off, most of all where the measured one is near zero.", "Where the asymmetry is near 1, Vzz's sign and axis say little.", "The remaining notes are on the crystal's structure and ground state.", "The crystal lies 96 meV per atom above another structure of this formula, one built by analogy with a form of BaAu₂SnS₄, in space group C222_1.", "In r²SCAN+rVV10, a gap as narrow as this crystal's is often half the real one, or less."]}, "run_times": {"this_property": ["r²SCAN+rVV10 single point with electric field gradients (16 atoms, 108 k-points): 47 s on 4 vCPUs (Intel Xeon).", "r²SCAN+rVV10 single point (16 atoms, 108 k-points): 32 s on 16 vCPUs (Intel Xeon).", "Together these used 12 vCPU-minutes."]}}